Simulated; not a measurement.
{"formula": "NiIrPt6", "space_group": "I4/mmm", "property": "optical response and colour of a metal", "method": {"name": "r²SCAN", "program": "dft", "known_error": "In our tests on 21 metals, its reflectance near 633 nm missed the measured one by 4 percentage points in the median, but by 19 to 28 in copper, TiN and AuAl₂, and in an earlier test by 38 in VN."}, "notes": ["The spectrum is that of independent particles, without local fields or spin–orbit coupling. The free electrons' damping isn't calculated, but taken as 0.1 eV. The transitions between bands are smeared by 0.1 eV, and their lifetimes, which would smooth peaks and dips, are left out.", "A reflectance is a flat surface's at normal incidence, and the colour is that of its mirror reflection in daylight. They and ε are means over polarisations. The film is free-standing and has that mean ε, and the sunlight is AM1.5G. The sphere is far smaller than the wavelength, and a value for a range is a mean over photon energy.", "These are the figures of the magnetic order that is given, and can change much with that order. The plasma energy and colour can be far off if the moments are false.", "The lowest plasmon is taken as the first energy at which ε₁ rises through zero with an ε₂ under 2, or under 5 if that zero is sharp.", "The remaining notes are on the crystal's structure and ground state.", "r²SCAN can give a metal moments that are too large, or that the real one lacks, and can choose the wrong order."], "structure": {"cell": {"a": 3.867, "c": 15.699}, "sites": [["Ni", "2a", 0, 0, 0], ["Ir", "2b", 0, 0, 0.5], ["Pt", "4e", 0, 0, 0.2517], ["Pt", "8g", 0, 0.5, 0.1185]], "relaxed_in": "r²SCAN", "starting_structure": "a calculated one from the Alexandria database"}, "values": {"unscreened_plasma_energy_of_free_electrons_eV": 5.49, "least_unscreened_plasma_energy_over_polarisations_eV": 4.62, "polarisation_of_plasmon_and_onset": "across c", "lowest_plasmon_eV": null, "interband_onset_eV": null, "reflectance_percent": {"450 nm": 71, "550 nm": 75, "633 nm": 75, "650 nm": 76}, "permittivity_at_633_nm": {"ε1": -22, "ε2": 27}, "interband_ε2": {"0.5 eV": 207, "0.75 eV": 118, "1 eV": 69, "1.25 eV": 52, "1.5 eV": 39, "2 eV": 26, "3 eV": 12, "5 eV": 4.8}, "plasmonic_quality_−ε1/ε2_at_633_nm": 0.83, "colour_CIELAB": {"L*": 89, "a*": 0, "b*": 2, "C*": 3}, "sunlight_absorbed_by_an_opaque_piece_percent": 22, "daylight_through_a_10_nm_film_percent": 15, "width_of_hyperbolic_range_eV": 0.0, "absorption_of_a_small_sphere_in_water_um2_per_um3": {"400 to 700 nm": 10, "700 to 1350 nm": 2.0}, "mean_interband_ε2_from_800_to_2500_nm": 87}, "ground_state": {"method": "r²SCAN", "program": "dft", "energy_above_hull_meV_per_atom": 34, "magnetic_order": "ferromagnetic"}, "notes_on_the_results": {"notes": ["The free electrons' plasma energy is 5.49 eV (5.9 across c and 4.6 along c). The plasmon is given for light polarised across c, where the crystal conducts best. That polarisation's ε₁ first rises through zero at 6.43 eV, but with an ε₂ of 3.4 that is too damped to count as a plasmon. With such a loss a zero counts only if its width is under a fifth of its energy, and this one's width is 2.68 eV. That polarisation has no plasmon up to 24 eV.", "For light polarised across c, the ε₂ of the transitions between bands is already over 1 at 0.3 eV, the lowest energy that is looked at, so no onset is given.", "The absorption of a small sphere of it in water has no strong, clear peak between 0.5 and 5 eV, but rises to 111 μm² per μm³ by 5 eV. The sphere's plasmon needs ε₁ near −3.5 and a small ε₂.", "From 6.43 eV to 6.77 eV, ε₁ is negative for one polarisation and positive for another. But to count as hyperbolic it has to be larger in size than ε₂ in both, and no such range is 0.05 eV wide. Within that stretch it comes nearest at 6.52 eV, where ε is 0.24 + 3.4i across c and −0.23 + 3.6i along c."]}, "run_times": {"this_property": ["r²SCAN single point with independent-particle optics (8 atoms, 800 k-points, 400-point k-mesh for the optics, 151 bands, k·p interpolation between the k-points, spin-polarised): 3.1 min on 4 vCPUs (AMD EPYC)."]}}